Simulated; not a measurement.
{"formula": "LiCa2FeN2", "space_group": "P4_2/mnm", "property": "refractive index and optical absorption", "method": {"name": "r²SCAN by independent particles, moved to HSE06's gap, without excitons, local fields, phonons or spin–orbit coupling", "program": "dft", "known_error": "We have no test on magnets, and in our tests on 54 other crystals with direct gaps over 1.2 eV, it missed the refractive index measured below the gap by 3% on average."}, "notes": ["In a magnet one shift for all transitions is crude, and those within an ion's own shell, which colour many such crystals, are missing.", "HSE06 can open a false gap in a magnetic chalcogenide, pnictide or intermetallic compound of V, Cr, Fe, Co or Ni that is really a metal, or make a real gap far too wide: in one of our tests three times the measured one.", "The onsets share the error of HSE06's gap. In our tests on 44 magnetic insulators of 3d metals, HSE06 missed the measured gap, mostly an edge of absorption, by 0.7 eV on average, and was usually too wide.", "The remaining notes are on the crystal's structure and ground state.", "r²SCAN can choose the wrong magnetic order, or give one to a crystal that really has none.", "r²SCAN puts the magnetic metals Cr, Fe and Co too low in energy beside many of their compounds, so this crystal's energy above the hull may be too high."], "caution": "Some of these results are doubtful; see the notes after them.", "structure": {"cell": {"a": 5.314, "c": 6.671}, "sites": [["Li", "2a", 0, 0, 0], ["Ca", "4d", 0, 0.5, 0.25], ["Fe", "2b", 0, 0, 0.5], ["N", "4f", 0.258, 0.258, 0]], "relaxed_in": "r²SCAN", "starting_structure": "a calculated one from the Materials Project"}, "values": {"refractive_index_at_long_wavelengths": 2.59, "electronic_permittivity": 6.69, "refractive_index_at_589_nm": 3.31, "refractive_index_at_589_nm_by_polarisation": {"across c": 3.44, "along c": 3.05}, "birefringence_at_long_wavelengths": 0.023, "birefringence_at_589_nm": 0.389, "abbe_number": null, "onset_of_direct_absorption_at_1_per_μm_eV": 2.09, "onset_above_band_gap_eV": 0.34, "onset_of_direct_absorption_at_10_per_μm_eV": 2.24, "direct_absorption_at_589_nm_per_μm": 1.6, "efficiency_of_an_ideal_solar_cell_0.5_μm_thick_by_direct_absorption_percent": 17.5}, "ground_state": {"method": "r²SCAN", "program": "dft", "energy_above_hull_meV_per_atom": 1, "magnetic_order": "antiferromagnetic"}, "notes_on_the_results": {"notes": ["Every transition is moved up by 0.80 eV, which makes the least direct gap 1.96 eV, as in HSE06. The band gap in HSE06 is 1.75 eV, and without phonons nothing is absorbed between the two.", "The transition across r²SCAN's least direct gap is forbidden or nearly so: its Kane energy 2|p|²/m is under 0.01 eV. The first transition at that point whose mean Kane energy is 1 eV or more lies 0.58 eV higher.", "Some polarisation reaches 1 per μm at 2.08 eV, and at 2.23 eV all of them do, a spread of 0.16 eV. By axis, it is first reached at 2.08 eV across c and 2.23 eV along c.", "Up to 9 eV, the mean ε₂, smoothed by 0.1 eV, has peaks of 6.6 at 3.0 eV, 7.0 at 3.8 eV, 7.3 at 4.5 eV and 6.6 at 5.4 eV.", "Light of 589 nm lies above the direct gap, so the index there is the real part of a complex one, which we haven't tested and which can change fast with the wavelength. The mean index rises by 0.4749 from 656 to 486 nm, for an Abbe number of 4.9, which doesn't count, since the crystal absorbs at or near those wavelengths.", "Sunlight (AM1.5G) offers 21.0 mA/cm² above the band gap of 1.75 eV, of which a film 500 nm thick on a mirror, with no reflection at its front, absorbs 13.2 by direct transitions. With only the radiative loss of a perfect absorber with that gap, a film's efficiency would be 17.5%.", "The remaining notes are on the crystal's structure and ground state.", "Without a U, the gap in r²SCAN of a compound with moments on an open d shell can be several times too narrow."]}, "run_times": {"this_property": ["HSE06 single point with band energies (24 atoms, 16 k-points, bands at 4 k-points, spin-polarised): 58 s on 16 vCPUs (AMD EPYC).", "r²SCAN single point with independent-particle optics (24 atoms, 100 k-points, 50-point k-mesh for the optics, 236 bands, k·p interpolation between the k-points, spin-polarised): 3.0 min on 16 vCPUs (Intel Xeon).", "r²SCAN single point with independent-particle optics (24 atoms, 100 k-points, 1 k-point for the optics, 92 empty bands, spin-polarised): 45 s on 16 vCPUs (Intel Xeon).", "Together these used 75 vCPU-minutes."]}}